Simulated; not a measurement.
{"formula": "Mg14FeSn", "space_group": "P-6m2", "property": "magnetocrystalline anisotropy and orbital moments", "method": {"name": "r²SCAN with spin–orbit coupling, by second variation with a local stand-in for r²SCAN's exchange–correlation kernel in the spins' response", "program": "dft", "known_error": "On 20 ferromagnetic metals in our tests, given their measured structures and orders, it had the measured easy direction for 15 and the anisotropy constant within a factor of two for 10, but another order can reverse its sign."}, "notes": ["Orbital moments are means over a site's atoms, within atomic spheres, in second variation, and positive where parallel to the atom's spin.", "The finest k-mesh has 1,152 points, with 188 empty bands and a smearing of 0.1 eV.", "The anisotropy is for 0 K, and includes the dipolar energy. We haven't tested the orbital moments against measurements.", "An element's sites are numbered as they come in the structure.", "The remaining notes are on the crystal's structure and ground state.", "r²SCAN puts the magnetic metals Cr, Fe and Co too low in energy beside many of their compounds, so one that has been made can seem unstable, most of all where that element is among its competing phases.", "r²SCAN can give a metal moments that are too large, or that the real one lacks, and can choose the wrong order."], "caution": "The crystal's structure or ground state is in some doubt; see the notes after the results.", "structure": {"cell": {"a": 6.274, "c": 10.114}, "sites": [["Mg", "2g", 0, 0, 0.2508], ["Mg", "3j", 0.8343, 0.1657, 0], ["Mg", "3k", 0.833, 0.167, 0.5], ["Mg", "6n", 0.4971, 0.5029, 0.2425], ["Fe", "1c", "1/3", "2/3", 0], ["Sn", "1d", "1/3", "2/3", 0.5]], "relaxed_in": "r²SCAN", "starting_structure": "a calculated one from the Alexandria database"}, "values": {"anisotropy_constant_MJ_per_m3": 0.26, "anisotropy_energy_meV_per_magnetic_atom": 0.55, "easy_axis": "c", "direction_is_clear_of_the_k_point_error": true, "spin_magnetisation_T": 0.1, "orbital_moments_μB": {"spins along c": {"Fe": 0.11}, "spins along a": {"Fe": 0.071}}}, "ground_state": {"method": "r²SCAN", "program": "dft", "energy_above_hull_meV_per_atom": 97, "magnetic_order": "ferromagnetic"}, "notes_on_the_results": {"notes": ["Spin–orbit coupling is added to the collinear state by second variation. In r²SCAN the spin moments within atomic spheres are Mg2 −0.03, Fe 3.19 μB.", "The easy axis is c. Spins at right angles to it, along a, cost 0.55 meV per magnetic atom more, so K = 0.255 MJ/m³, to within about 0.059 from the k-points and their smearing.", "In meV per magnetic atom, the energy along a less that along c is made of +0.56 from spin–orbit coupling in second variation and −0.01 from the dipolar fields of every atom's moment (without a sample's shape). Half the change in each element's spin–orbit energy is Mg +0.01, Fe +0.51, Sn +0.04. That splits what two elements cause together equally between them, and would add up to the first part if second order were exact.", "The anisotropy field 2|K|/M would be 6.7 T and the hardness 5.91, but no field, magnetic hardness or energy product is given as a value where μ₀M is under 0.2 T.", "The remaining notes are on the crystal's structure and ground state.", "A non-collinear magnetic order, of which none was calculated, is likely to be lower."]}, "run_times": {"this_property": ["r²SCAN single point with force-theorem magnetic anisotropy, 2 runs (16 atoms, 144 k-points, spin-polarised): 91 s and 5.1 min (1,152-point k-mesh for the non-self-consistent bands) on 16 vCPUs (Intel Xeon).", "pymatgen, Ewald sums of magnetic dipoles: 2 s on 4 vCPUs (AMD EPYC).", "Together these used 1.8 vCPU-hours."]}}